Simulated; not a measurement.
{"formula": "KYBeF6", "space_group": "P2_1/m", "property": "effective masses", "method": {"name": "r²SCAN without spin–orbit coupling or phonons, as the bare bands' conductivity masses, averaged over each edge's carriers at 300 K", "program": "The DFT code and BoltzTraP2 26.3.1", "known_error": "We have no test on bands as narrow as its holes', whose masses depend strongly on the functional, and whose real carriers often hop as small polarons, while in our tests the electrons' masses of 12 semiconductors were 8% off HSE06's."}, "notes": ["A carrier's mass is the harmonic mean over directions.", "The distance to the next band is the least at one k-point, among the states within 0.1 eV of the edge.", "A density-of-states mass gives the effective density of states at 300 K, and can lie under the conductivity mass where a band isn't parabolic.", "Coordinates of k are in the reciprocal axes of the conventional cell.", "The remaining notes are on the crystal's structure and ground state.", "The gap of a halide in r²SCAN is typically 25 to 35% too narrow, by our tests."], "structure": {"cell": {"a": 6.309, "b": 5.821, "c": 6.959, "beta": 112.8}, "sites": [["K", "2e", 0.0693, 0.25, 0.2073], ["Y", "2e", 0.3862, 0.25, 0.8203], ["Be", "2e", 0.7661, 0.25, 0.535], ["F", "2e", 0.5486, 0.25, 0.5815], ["F", "2e", 0.9845, 0.25, 0.7409], ["F", "4f", 0.2279, 0.5365, 0.5962], ["F", "4f", 0.319, 0.5019, 0.038]], "relaxed_in": "r²SCAN", "starting_structure": "a calculated one from the Materials Project"}, "values": {"electron_mass_mₑ": 0.85, "electron_masses_by_direction_mₑ": {"along b": 0.77, "at 2° from [101]": 0.79, "at 4° from [10−1]": 1.0}, "electron_density_of_states_mass_mₑ": 0.81, "effective_density_of_conduction_states_at_300_K_per_cm3": 1.8e+19, "conduction_bottom_at": "Γ", "distance_to_the_next_conduction_band_eV": 0.38, "hole_mass_mₑ": 9.0, "hole_masses_by_direction_mₑ": {"along b": 6.5, "at 7° from [10−1]": 7.6, "along [101]": 22}, "hole_density_of_states_mass_mₑ": 7.4, "effective_density_of_valence_states_at_300_K_per_cm3": 5e+20, "valence_top_at": "zone-boundary point k = (0.5, 0, −0.5)", "distance_to_the_next_valence_band_eV": 0.06}, "ground_state": {"method": "r²SCAN", "program": "dft", "energy_above_hull_meV_per_atom": 0, "magnetic_order": "none"}, "run_times": {"this_property": ["r²SCAN single point with band energies, 5 runs (18 atoms, 36 k-points): from 7 s (bands at 77 k-points) to 22 s (bands at 320 k-points) on 16 vCPUs (Intel Xeon), summing to 75 s.", "BoltzTraP2, band interpolation and Boltzmann transport (18 atoms, 12 bands, 283 irreducible k-points): 9 s on 4 vCPUs (AMD EPYC).", "Together these used 21 vCPU-minutes."]}}